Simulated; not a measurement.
{"formula": "CrRu3", "space_group": "P6_3/mmc", "property": "Bader charges", "method": {"name": "r²SCAN, with Bader's analysis of the density", "program": "our DFT code", "known_error": "In our tests on over 100 crystals, our DFT code's and VASP's mean charges of an element differed by 0.01 e in the median, and by about 0.3 e at most, in perchlorates, where our DFT code's match a calculation with all the electrons."}, "notes": ["A Bader charge is not an oxidation state: in a salt it's usually smaller, and in an alloy it also counts how the atoms share the space.", "Our own script averages the atoms' charges, and gives any maximum of the density on a bond between two like atoms of a non-metal or metalloid to those atoms.", "Electrons between the atoms, as in an electride, count as an atom's unless the density has a maximum there.", "The remaining notes are on the crystal's structure and ground state.", "r²SCAN puts the magnetic metals Cr, Fe and Co too low in energy beside many of their compounds, so one that has been made can seem unstable, most of all where that element is among its competing phases.", "r²SCAN can give a metal moments that are too large, or that the real one lacks, and can choose the wrong order."], "values": {"mean_charges_e": {"Cr": 0.87, "Ru": -0.29}, "mean_basin_volumes_Å3": {"Cr": 9.6, "Ru": 14.7}}, "structure": {"cell": {"a": 5.392, "c": 4.26}, "sites": [["Cr", "2c", "1/3", "2/3", 0.25], ["Ru", "6h", 0.8322, 0.6644, 0.25]], "relaxed_in": "r²SCAN", "starting_structure": "a calculated one, made by putting other elements into a structure from the Materials Project or the Crystallography Open Database and relaxing it with the learned potential PET-OMat"}, "ground_state": {"method": "r²SCAN", "program": "our DFT code", "energy_above_hull_meV_per_atom": 41, "magnetic_order": "ferrimagnetic"}, "run_times": {"this_property": ["Our DFT code, r²SCAN single point with Bader charges (8 atoms, 972 k-points, spin-polarised): 52 s on 4 vCPUs (AMD EPYC)."]}}